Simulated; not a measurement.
{"formula": "NaClO3", "space_group": "P2_13", "property": "elastic stiffness", "method": {"name": "r²SCAN, from the stresses under strains of about 1% with the atoms relaxed, at 0 K", "program": "dft", "known_error": "In our tests of r²SCAN on semiconductors and insulators without moments, the bulk modulus was typically 6% from the measured one (167 crystals), and the shear modulus 4%, mostly too high (57)."}, "notes": ["The constants are the independent ones, in Voigt's notation.", "The first three moduli are a polycrystal's, as Hill's means of Reuss's and Voigt's bounds, and they give the sound speeds and the Debye temperature. The hydrostatic bulk modulus is a single crystal's, in the limit of zero pressure. The minimum conductivity is Cahill's estimate of what vibrations alone would carry in the same solid fully disordered, at high temperature, and isn't the crystal's.", "An elastically stable crystal can still have unstable vibrations.", "The remaining notes are on the crystal's structure and ground state.", "The gap in r²SCAN is typically 20 to 30% too narrow, by our tests."], "values": {"bulk_modulus_GPa": 30.6, "shear_modulus_GPa": 15.7, "young_modulus_GPa": 40.1, "poisson_ratio": 0.28, "elastically_stable": true, "elastic_constants_GPa": {"C11": 58.6, "C12": 16.6, "C44": 12.9}, "density_g_per_cm3": 2.53, "hydrostatic_bulk_modulus_GPa": 30.6, "bulk_modulus_bounds_GPa": [30.6, 30.6], "shear_modulus_bounds_GPa": [15.2, 16.1], "universal_anisotropy_index": 0.31, "bulk_over_shear_modulus": 1.95, "young_moduli_along_x_y_z_GPa": [51.3, 51.3, 51.3], "linear_compressibilities_along_x_y_z_per_TPa": [10.9, 10.9, 10.9], "longitudinal_sound_speed_km_per_s": 4.51, "transverse_sound_speed_km_per_s": 2.49, "mean_sound_speed_km_per_s": 2.77, "debye_temperature_K": 343, "minimum_lattice_thermal_conductivity_W_per_m_K": 0.91}, "measured": ["The measured hardness is 1.32 GPa, a Vickers hardness, under loads above 0.4 N, by indentation, on single crystals (Kishan Rao et al., Bulletin of Materials Science, 2002).", "The measured elastic constants are C₁₁ = 49 GPa, C₁₂ = 13.9 GPa and C₄₄ = 11.7 GPa, at 298 K, by ultrasonic pulse superposition, on a single crystal (Srinivasan and Gopal, Solid State Communications, 1975).", "A hardness depends on the load, and on the sample's defects and grain size.", "Crystals usually soften as they warm, so a modulus that is measured at room temperature tends to lie below the true one at 0 K.", "Measured: C11 49.9 GPa (single crystal, 293 K, ultrasonic).", "Measured: C11 48.9 GPa (single crystal, 299 K).", "Measured: C12 14.2 GPa (cubic, single crystal, 298 K).", "Measured: C12 14.1 GPa (single crystal, 293 K, ultrasonic).", "Measured: C44 13.2 GPa (77 K, ultrasonic pulse superposition).", "Measured: C44 11.6 GPa (cubic, single crystal, 298 K).", "Measured: Debye temperature 319.7 K (cubic, 298 K, from elastic constants, Hill average of room-temperature constants, resonance).", "Measured: Debye temperature 237 K (from elastic constants, ClO3 counted as one unit).", "Measured: Debye temperature 234 K.", "Measured: Poisson's ratio 0.277 (cubic, 298 K, Hill average of single-crystal constants, resonance).", "Measured: bulk modulus 25.9 GPa (single crystal, 298 K, from single-crystal elastic constants).", "Measured: bulk modulus 26 GPa (single crystal, 298 K, from single-crystal elastic constants).", "Measured: bulk modulus 24.6 GPa (isothermal).", "Measured: density 2.49 g/cm³ (cubic, single crystal, 298 K).", "Measured: density 2.5 g/cm³ (298 K).", "Measured: density 2.5 g/cm³ (given as specific gravity).", "Measured: longitudinal speed of sound 4.29 km/s (298 K).", "Measured: longitudinal speed of sound 4.209 km/s (cubic, 298 K, Hill average of single-crystal constants, resonance).", "Measured: shear modulus 13.56 GPa (cubic, 298 K, Hill average of single-crystal constants, resonance).", "Measured: transverse speed of sound 2.358 km/s (cubic, 298 K, Hill average of single-crystal constants, ultrasonic pulse)."], "structure": {"cell": {"a": 6.538}, "sites": [["Na", "4a", 0.0693, 0.0693, 0.0693], ["Cl", "4a", 0.4152, 0.4152, 0.4152], ["O", "12b", 0.0008, 0.1994, 0.4064]], "relaxed_in": "r²SCAN", "starting_structure": "a measured one from the Crystallography Open Database"}, "ground_state": {"method": "r²SCAN", "program": "dft", "energy_above_hull_meV_per_atom": 121, "magnetic_order": "none"}, "run_times": {"this_property": ["r²SCAN relaxation in a fixed cell for the elastic constants, 3 runs (20 atoms, 5×5×5 k-mesh): from 12 s (2 steps) to 37 s (7 steps) on 16 vCPUs (AMD EPYC), summing to 83 s."]}}